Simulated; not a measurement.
{"formula": "ScAg7", "space_group": "Fm-3m", "property": "relaxed structure and formation energy", "method": {"name": "r²SCAN", "program": "dft", "known_error": "On alloys and other crystals with few anions or none in our tests, it missed measured formation enthalpies by 0.05 eV per atom and volumes by 1.5% on average. Its competing phases and elements may have used any of our builds. Put on one zero, their energies agreed within 0.13 meV per atom in nine of ten, but about one magnetic run in fifty ended in another state."}, "notes": ["A learned potential took the relaxation's first steps, and DFT finished it. No distortion of lower symmetry was looked for, except any that an order of spins or orbitals brings, so the crystal may be unstable against one.", "The hull is built from a list of measured and predicted phases of these elements, in the same method. Most of those were relaxed by a learned potential and then loosely by DFT, which in a few left the potential's cell as it was.", "In our tests the cohesive energies of 22 transition metals missed by 0.4 eV per atom on average, and a compound carries its elements' errors in proportion.", "The states at the Fermi level are averaged over about 0.1 eV.", "A label such as Ag1 counts that element's sites, in the structure's order.", "The formation energy is relative to hcp Sc (ferromagnetic in r²SCAN, unlike the real metal; the moments lower that metal by about 40 meV per Sc atom) and fcc Ag.", "Our list of phases has no other structure of this formula, so none was compared."], "values": {"formation_energy_eV_per_atom": -0.01, "energy_above_hull_meV_per_atom": 107, "cohesive_energy_eV_per_atom": 3.02, "band_gap_eV": 0.0, "states_at_fermi_level_per_eV_per_atom": 0.29, "unenhanced_sommerfeld_coefficient_mJ_per_K2_per_mol_of_atoms": 0.69, "density_g_per_cm3": 9.33, "volume_Å3_per_atom": 17.8, "magnetic_order": "none", "dimensions_of_bonding": 3, "is_polar": false, "nearest_neighbours_Å": {"Ag–Ag": 2.93, "Sc–Ag": 2.93}, "neighbours": {"Sc": "12 Ag at 2.93 Å [cuboctahedron]", "Ag1": "12 Ag at 2.93 Å [cuboctahedron]", "Ag2": "2 Sc at 2.93 Å and 10 Ag at 2.93 Å [cuboctahedron]"}, "lowest_mixture_of_other_formulas": [{"formula": "ScAg4", "space_group": "I4/m", "share_of_atoms": 0.625, "formation_energy_eV_per_atom": -0.187, "structure_is_from": "the Materials Project"}, {"formula": "Ag", "share_of_atoms": 0.375}], "energy_above_that_mixture_meV_per_atom": 107}, "structure": {"cell": {"a": 8.289}, "sites": [["Sc", "4a", 0, 0, 0], ["Ag", "4b", 0.5, 0.5, 0.5], ["Ag", "24d", 0, 0.25, 0.25]], "relaxed_in": "r²SCAN", "before_relaxation": {"source": "a calculated one from the Alexandria database", "space_group": "Fm-3m", "cell": {"a": 8.378}, "sites": [["Sc", "4a", 0, 0, 0], ["Ag", "4b", 0.5, 0.5, 0.5], ["Ag", "24d", 0, 0.25, 0.25]]}}, "notes_on_the_results": {"notes": ["No lower state came from starting with parallel or opposed spins.", "Its electrons could fill whole bands, but these overlap the next by at least 1.25 eV."]}, "run_times": {"relaxation_and_ground_state": ["The learned potential PET-MAD, first guess at the structure, which DFT may not use (8 atoms): 11 s on 4 vCPUs (AMD EPYC).", "r²SCAN single point, 8 runs: from 4 s (8 atoms, 6×6×6 k-mesh, light settings) to 14 s (16 atoms, 108 k-points, spin-polarised, light settings) on 4 vCPUs (AMD EPYC), summing to 56 s.", "r²SCAN relaxation (8 atoms, 7×7×7 k-mesh, 5 steps): 7 s on 4 vCPUs (AMD EPYC).", "r²SCAN single point with band energies (8 atoms, 7×7×7 k-mesh, bands at 68 k-points): 8 s on 4 vCPUs (AMD EPYC).", "Together these used 5.5 vCPU-minutes."]}}